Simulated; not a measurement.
{"formula": "Mg3Pt2Ga3", "space_group": "Cmcm", "property": "Bader charges", "method": {"name": "r²SCAN, with Bader's analysis of the density", "program": "our DFT code", "known_error": "In our tests on over 100 crystals, our DFT code's and VASP's mean charges of an element differed by 0.01 e in the median, and by about 0.3 e at most, in perchlorates, where our DFT code's match a calculation with all the electrons."}, "notes": ["Sites are numbered by element in the order of the structure's list, and are given only where an element's atoms differ by 0.05 e or more.", "A Bader charge is not an oxidation state: in a salt it's usually smaller, and in an alloy it also counts how the atoms share the space.", "Our own script averages the atoms' charges, and gives any maximum of the density on a bond between two like atoms of a non-metal or metalloid to those atoms.", "Electrons between the atoms, as in an electride, count as an atom's unless the density has a maximum there.", "The values leave out spin–orbit coupling."], "values": {"mean_charges_e": {"Mg": 1.59, "Pt": -2.07, "Ga": -0.21}, "charges_of_unlike_sites_e": {"Ga1": -0.88, "Ga2": 0.13}, "mean_basin_volumes_Å3": {"Mg": 6.5, "Pt": 30.7, "Ga": 20.6}}, "structure": {"cell": {"a": 3.998, "b": 9.706, "c": 14.707}, "sites": [["Mg", "4c", 0, 0.1495, 0.25], ["Mg", "8f", 0, 0.4324, 0.1165], ["Pt", "8f", 0, 0.2833, 0.6141], ["Ga", "4c", 0, 0.8692, 0.25], ["Ga", "8f", 0, 0.1297, 0.0303]], "relaxed_in": "r²SCAN", "starting_structure": "a calculated one from the Alexandria database"}, "ground_state": {"method": "r²SCAN", "program": "our DFT code", "energy_above_hull_meV_per_atom": 59, "magnetic_order": "none"}, "run_times": {"this_property": ["Our DFT code, r²SCAN single point with Bader charges (16 atoms, 300 k-points): 17 s on 16 vCPUs (AMD EPYC)."]}}